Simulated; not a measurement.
{"formula": "Ra2MnUO6", "space_group": "Fm-3m", "property": "a calculation that gave no result", "of": {"calculation": "magnetocrystalline anisotropy", "settings": {"functional": "r2SCAN", "self-consistent": true}}, "method": {"name": "magnetocrystalline anisotropy, for the crystal as relaxed in r²SCAN+U (U = 1.7 eV on Mn and 1 eV on uranium)", "program": "dft"}, "notes": ["The remaining notes are on the crystal's structure and ground state.", "Nearly all the compounds of Ra from which the hull is built are copies of like elements' compounds, so a missing competing phase is likelier than usual.", "In our tests on oxides of divalent Mn or Ni, the gap in r²SCAN with a U was mostly too narrow, by up to 1.8 eV.", "With spin–orbit coupling a gap in r²SCAN+U is usually too narrow, so it needn't be nearer the real one than the gap without.", "r²SCAN+U can choose the wrong magnetic order, or give one to a crystal that really has none."], "structure": {"cell": {"a": 8.586}, "sites": [["Ra", "8c", 0.25, 0.25, 0.25], ["Mn", "4a", 0, 0, 0], ["U", "4b", 0.5, 0.5, 0.5], ["O", "24e", 0.2561, 0, 0]], "relaxed_in": "r²SCAN+U (U = 1.7 eV on Mn and 1 eV on uranium)", "starting_structure": "a guess, made by putting other elements into another crystal's structure, with its cell estimated from like compounds, by learned potentials and a fit to DFT's volumes"}, "ground_state": {"method": "r²SCAN+U", "program": "dft", "energy_above_hull_meV_per_atom": 0, "magnetic_order": "ferromagnetic"}, "notes_on_the_results": {"notes": ["It gave no orbital moments, since those come from second variation, which fails for a 5f shell. Spin–orbit coupling is added to the collinear state by second variation. In r²SCAN the spin moments within atomic spheres are Mn 4.16, U 0.21 μB. This calculation leaves out the U, so its moments and gap differ from the ground state's. The net spin moment gives μ₀M = 0.37 T. Without spin–orbit coupling, and on a rough k-mesh, the gap is about 0.7 eV. The crystal and its order are cubic, so to second order in the coupling no direction is favoured. The fourth-order constant that is left isn't calculated. The finest k-mesh has 125 points, with 95 empty bands and a smearing of 0.05 eV."]}, "run_times": {"this_calculation": ["r²SCAN single point with force-theorem magnetic anisotropy, 2 runs (10 atoms, spin-polarised): 51 s (4×4×4 k-mesh) and 56 s (5×5×5 k-mesh) on 4 vCPUs (Intel Xeon)."]}}